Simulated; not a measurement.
{"formula": "P4S10", "space_group": "P-1", "property": "Bader charges", "method": {"name": "r²SCAN+rVV10, with Bader's analysis of the density", "program": "our DFT code", "known_error": "In our tests on over 100 crystals, our DFT code's and VASP's mean charges of an element differed by 0.01 e in the median, and by about 0.3 e at most, in perchlorates, where our DFT code's match a calculation with all the electrons."}, "notes": ["Sites are numbered by element in the order of the structure's list, and are given only where an element's atoms differ by 0.05 e or more.", "A Bader charge is not an oxidation state: in a salt it's usually smaller, and in an alloy it also counts how the atoms share the space.", "Our own script averages the atoms' charges, and gives any maximum of the density on a bond between two like atoms of a non-metal or metalloid to those atoms.", "The remaining notes are on the crystal's structure and ground state.", "In a crystal of molecules, the gap in r²SCAN+rVV10 was typically 35 to 45% narrower than by G₀W₀ in our tests."], "caution": "The crystal's structure or ground state is in some doubt; see the notes after the results.", "values": {"mean_charges_e": {"P": 1.66, "S": -0.66}, "charges_of_unlike_sites_e": {"S1": -0.55, "S2": -0.54, "S3": -0.55, "S4": -0.84, "S5": -0.54, "S6": -0.55, "S7": -0.86, "S8": -0.85, "S9": -0.84, "S10": -0.53}, "mean_basin_volumes_Å3": {"P": 10.3, "S": 30.7}}, "structure": {"cell": {"a": 9.062, "b": 9.178, "c": 9.206, "alpha": 92.58, "beta": 101.36, "gamma": 109.86}, "sites": [["P", "2i", 0.0933, 0.3397, 0.2853], ["P", "2i", 0.1819, 0.8464, 0.0403], ["P", "2i", 0.2563, 0.5836, 0.8136], ["P", "2i", 0.2692, 0.9387, 0.7014], ["S", "2i", 0.0093, 0.4866, 0.7122], ["S", "2i", 0.0224, 0.8403, 0.5968], ["S", "2i", 0.0643, 0.2508, 0.0627], ["S", "2i", 0.2077, 0.9287, 0.2425], ["S", "2i", 0.2868, 0.674, 0.0366], ["S", "2i", 0.2954, 0.0279, 0.9233], ["S", "2i", 0.3187, 0.43, 0.3749], ["S", "2i", 0.3445, 0.4221, 0.8075], ["S", "2i", 0.3738, 0.107, 0.5988], ["S", "2i", 0.3731, 0.7653, 0.6976]], "relaxed_in": "r²SCAN+rVV10", "starting_structure": "a calculated one from the Materials Project"}, "ground_state": {"method": "r²SCAN+rVV10", "program": "our DFT code", "energy_above_hull_meV_per_atom": 0, "magnetic_order": "none"}, "notes_on_the_results": {"notes": ["The remaining notes are on the crystal's structure and ground state.", "Learned potentials relaxed some other structures of this formula and put them higher, and DFT didn't calculate them, so one may still be lower."]}, "run_times": {"this_property": ["Our DFT code, r²SCAN+rVV10 single point with Bader charges (28 atoms, 60 k-points): 29 s on 16 vCPUs (AMD EPYC)."]}}